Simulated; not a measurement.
{"formula": "V5Se4", "space_group": "C2/m", "property": "magnetic ground state among collinear orders", "method": {"name": "r²SCAN", "program": "dft", "known_error": "On metals of V to Ni other than oxides and halides in our tests, it told rightly whether a magnet has a net moment or is an antiferromagnet in 82 of 96, made strong magnets' net moments 14% too large on average, and gave moments to 13 of 22 that have no magnetic order."}, "notes": ["The moments are spins alone, and a site's is that within a sphere whose radius is about 0.4 of its atom's shortest bond.", "A label such as V1 counts that element's sites, in the structure's order.", "r²SCAN can give a metal moments that are too large, or that the real one lacks, and can choose the wrong order.", "r²SCAN's large moments on V made several metals' volumes over 5% too large in our tests."], "caution": "Some of these results are doubtful; see the notes after them.", "values": {"magnetic_order": "antiferromagnetic", "kind_of_order_is_decided_in_this_method": true, "net_moment_μB_per_formula_unit": 0.0, "site_moments_μB": {"V1": [1.44, -1.44], "V3": [1.89, -1.89], "V2": [2.17, -2.17]}, "list_of_orders": [{"order": "the ground state's order (spins opposed in half of the V–V pairs at 2.72 Å, all at 2.75 Å, all at 3.55 Å, all at 4.70 Å, half at 4.74 Å and none at 4.84 Å)", "energy_meV_per_magnetic_atom": -109}, {"order": "spins opposed in half of the V–V pairs at 2.72 Å, all at 2.75 Å, half at 3.55 Å, none at 4.70 Å, half at 4.74 Å and half at 4.84 Å", "energy_meV_per_magnetic_atom": -98}, {"order": "spins opposed in all of the V–V pairs at 2.72 Å, none at 2.75 Å, all at 3.55 Å, none at 4.70 Å, none at 4.74 Å and all at 4.84 Å", "energy_meV_per_magnetic_atom": -74}, {"order": "spins opposed in half of the V–V pairs at 2.72 Å, all at 2.75 Å, none at 3.55 Å, all at 4.70 Å, half at 4.74 Å and all at 4.84 Å", "energy_meV_per_magnetic_atom": -54}, {"order": "spins opposed in all of the V–V pairs at 2.72 Å, none at 2.75 Å, none at 3.55 Å, none at 4.70 Å, all at 4.74 Å and none at 4.84 Å", "energy_meV_per_magnetic_atom": 0}]}, "structure": {"cell": {"a": 12.833, "b": 3.817, "c": 9.039, "beta": 131.65}, "sites": [["V", "2a", 0, 0, 0], ["V", "4i", 0.3078, 0, 0.6913], ["V", "4i", 0.4053, 0, 0.0726], ["Se", "4i", 0.0652, 0, 0.3389], ["Se", "4i", 0.2629, 0, 0.1904]], "relaxed_in": "r²SCAN", "starting_structure": "a calculated one from the Materials Project"}, "ground_state": {"method": "r²SCAN", "program": "dft", "energy_above_hull_meV_per_atom": 63}, "notes_on_the_results": {"notes": ["By their coarse meshes of k-points, the list's energies can be several meV off.", "The crystal's relaxation began in space group I4/m with 9 atoms in the primitive cell, and didn't keep that symmetry.", "Spins are opposed in all of the V1–V3 pairs at 2.57 Å and in all of the V2–V3 pairs at 2.77 Å. The spins form alternating (100) layers, 0.9 to 1.1 Å apart.", "This is the lowest state found from 26 collinear starts. The list's distances and energies, per V, are from rougher runs with fewer k-points, on one structure from earlier in the search, far from the final one. With the two compared states relaxed and with the full k-points, this state lies 108 meV per V below the state that parallel spins led to. Some spins of a parallel start turned over by themselves, so there is no relaxed parallel state to compare with. The list leaves out further states, from +10.9 up.", "The ground state's bands, in r²SCAN, touch or overlap only slightly, and that functional can close a real gap."]}}